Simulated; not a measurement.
{"formula": "CrCo3P4", "space_group": "Pm", "property": "orbital make-up of the electronic states", "method": {"name": "r²SCAN, with Löwdin's projections of the states", "program": "our DFT code", "known_error": "In our tests on 61 crystals, our DFT code and VASP agreed within 0.05 eV on a centre and 1 point on a share nine times in ten, but another choice of orbitals often changes a share by 10 to 60% of itself, and typically moves a centre by 0.1 eV, or by 0.3 for an early metal's d and 0.7 for a metal's p."}, "notes": ["Our DFT code projects the states on free atoms' orbitals, made orthogonal by Löwdin's method, and our own script averages over energy, so counts and shares are approximate.", "A shell's centre is the mean energy of the middle 80% of its filled states, over all its element's atoms, and its marks are the means around their 10% and 90% points. Its count includes its share of the bonds, so a formally empty shell has one too.", "Energies are from the Fermi level, and states are counted down to −12 eV, or −17 for Cr 3d and P 3p. A shell may have gaps between its marks, so its centre is a mean and needn't be a level. Weight in a distant band can pull a mark far out, and the centre too.", "Densities of states are of both spins, and are converged to about 5%, except beside narrow peaks and in dips. Those at the Fermi level are averaged over about 0.1 eV, so beside a steep edge they take in its tail.", "The rest of the states lies in shells that aren't named, such as most elements' outer s, or in no orbital, as between the atoms. Most metals' empty p shells aren't projected on, so their neighbours' counts and shares take in part of that weight.", "The remaining notes are on the crystal's structure and ground state.", "r²SCAN puts the magnetic metals Cr, Fe and Co too low in energy beside many of their compounds, so one that has been made can seem unstable, most of all where that element is among its competing phases."], "caution": "The crystal's structure or ground state is in some doubt; see the notes after the results.", "values": {"filled_shells": {"Cr 3d": {"electrons_per_atom": 5.5, "centre_eV": -2.42, "lower_mark_eV": -6.8, "upper_mark_eV": -0.4}, "Co 3d": {"electrons_per_atom": 8.0, "centre_eV": -2.45, "lower_mark_eV": -5.0, "upper_mark_eV": -0.8}, "P 3p": {"electrons_per_atom": 3.5, "centre_eV": -5.13, "lower_mark_eV": -8.6, "upper_mark_eV": -2.4}}, "states_at_the_fermi_level_per_eV_per_atom": 0.28, "mean_states_per_eV_per_atom_in_ranges_from_the_fermi_level": {"−1.5 to 0 eV": 0.87, "−0.3 to 0 eV": 0.34, "0 to 0.3 eV": 0.24, "0 to 1.5 eV": 0.45}, "shares_at_the_fermi_level_percent": {"Co 3d": 46, "Cr 3d": 32, "P 3p": 15, "the rest": 6}, "states_at_the_fermi_level_per_eV_per_atom_of_its_element": {"Cr 3d": 0.73, "Co 3d": 0.34, "P 3p": 0.084}}, "structure": {"cell": {"a": 5.082, "b": 3.19, "c": 5.669, "beta": 90.32}, "sites": [["Cr", "1a", 0, 0, 0], ["Co", "1a", 0.4966, 0, 0.1077], ["Co", "1b", 0.4976, 0.5, 0.5134], ["Co", "1b", 0.9989, 0.5, 0.6007], ["P", "1a", 0.182, 0, 0.3796], ["P", "1a", 0.6908, 0, 0.7262], ["P", "1b", 0.3072, 0.5, 0.8812], ["P", "1b", 0.7997, 0.5, 0.2341]], "relaxed_in": "r²SCAN", "starting_structure": "a calculated one, made by putting other elements into a structure from the Materials Project or the Crystallography Open Database and relaxing it with the learned potential PET-OMat"}, "ground_state": {"method": "r²SCAN", "program": "our DFT code", "energy_above_hull_meV_per_atom": 21, "magnetic_order": "antiferromagnetic"}, "notes_on_the_results": {"notes": ["Within 1.5 eV of the Fermi level the density of states, per eV and atom and averaged over about 0.1 eV, is highest (1.43) at −1.25 eV. It stays above half of that from −2.78 to −0.68 eV, which reaches beyond those 1.5 eV. Within 1.5 eV of the Fermi level it is lowest (0.25) at +0.20 eV.", "The remaining notes are on the crystal's structure and ground state.", "Only some starts reach its moments, and DFT often gives such a metal moments that the real one lacks, so this one's may not be real."]}, "run_times": {"this_property": ["Our DFT code, r²SCAN single point with density of states (16 atoms, 7×7×7 k-mesh, 14×14×14 k-mesh for the density of states, spin-polarised): 6.2 min on 16 vCPUs (AMD EPYC)."]}}